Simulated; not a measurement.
{"formula": "Rb3VTe3Se", "space_group": "R3m", "property": "spin–orbit splittings at the band edges", "method": {"name": "r²SCAN with spin–orbit coupling", "program": "dft", "known_error": "In our tests on 11 semiconductors with no atom heavier than tellurium, r²SCAN's split-off energies were typically 5% under the measured ones (in Carrier and Wei, arXiv:cond-mat/0403409), while its gaps are usually too narrow, and its spin splittings have had only one test against measurement (Sakano et al., arXiv:1205.3005)."}, "notes": ["The bands, and so the gap, were made self-consistent with spin–orbit coupling, with no atom moved.", "Coordinates of k are in the reciprocal axes of the conventional cell.", "The remaining notes are on the crystal's structure and ground state.", "Without spin–orbit coupling, a narrow gap in r²SCAN+rVV10 of a compound of Sb, Te, Hg or Tl can be too wide as well as too narrow."], "structure": {"cell": {"a": 12.266, "c": 7.2}, "sites": [["Rb", "9b", 0.1537, 0.8463, 0], ["V", "3a", 0, 0, 0.626], ["Te", "9b", 0.1128, 0.8872, 0.515], ["Se", "3a", 0, 0, 0.9373]], "relaxed_in": "r²SCAN+rVV10", "starting_structure": "a calculated one from the Open Quantum Materials Database"}, "values": {"r²SCAN_gap_without_the_coupling_eV": 0.93, "r²SCAN_gap_with_the_coupling_eV": 0.84, "valence_top_at": "zone-boundary point k = (0, 1, 0.5)", "conduction_bottom_at": "zone-boundary point k = (0, 1, 0.5)", "valence_spin_splitting_meV": 0, "valence_spin_splitting_coefficient_α_eV_Å": 0.08, "conduction_spin_splitting_meV": 0, "conduction_spin_splitting_coefficient_α_eV_Å": "under 0.05"}, "ground_state": {"method": "r²SCAN+rVV10", "program": "dft", "energy_above_hull_meV_per_atom": 70, "magnetic_order": "none"}, "notes_on_the_results": {"notes": ["Without the coupling, the valence edge at the zone-boundary point k = (0, 1, 0.5) has three levels within 276 meV. With it, the second pair of levels there lies 281 meV lower than the first, and the third 524 meV lower. The closest fit to one threefold level has a split-off energy of 324 meV. That doesn't count as a value, since the fit misses one of the levels by 31 meV.", "Without the coupling, the conduction edge isn't a threefold level that lies clear of the other bands, so it gets no split-off energy.", "Spins at the valence edge: the band's two branches lie within 1 meV of each other. Near the zone-boundary point k = (0, 1, 0.5) they part by 2αk, with a linear coefficient α of 0.08 eV Å across [0 0 1] and next to nothing along it. The spins circle round the point at right angles to k, in Rashba's pattern. Their component along any one axis makes up at most 50% of their squared length, with each direction of k weighted by its splitting squared. Rashba's pattern makes up 100% of the spins' squared length, with the same weights.", "Spins at the conduction edge: the band's two branches lie within 1 meV of each other. Near the zone-boundary point k = (0, 1, 0.5) they have no splitting that is linear in k, or one with a coefficient under 0.05 eV Å. The fit gives about 0.024, which is too small to be resolved here."]}, "run_times": {"this_property": ["r²SCAN single point, 2 runs (8 atoms): 13 s (32 k-points) and 36 s (135 k-points) on 4 vCPUs (Intel Xeon).", "r²SCAN single point with band energies, 2 runs (8 atoms, 80 k-points): 18 s (bands at 3 k-points) and 67 s (bands at 67 k-points) on 4 vCPUs (Intel Xeon).", "r²SCAN+SOC single point with band energies (8 atoms, 4×4×4 k-mesh, with a search for the band edges over many further k-points): 30 s on 16 vCPUs (Intel Xeon).", "Together these used 17 vCPU-minutes."]}}